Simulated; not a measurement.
{"material": "amorphous Ge₃₇As₂₄Sb₈Te₃₁", "family": "selector and phase-change alloys", "design": {"base": "Ge", "second": "Sb", "second_percent": 8, "third": "Te", "third_percent": 31, "fourth": "As", "fourth_percent": 24}, "nominal_atomic_percent": {"As": 24.0, "Ge": 37.0, "Sb": 8.0, "Te": 31.0}, "method": "One cell of this glass, which learned potentials quenched from the melt and DFT then relaxed. One cell's values scatter about the glass's. The melts were cooled under a load, which was chosen to bring six trial glasses near their measured densities. So fast a quench leaves more disorder than a real glass has, and the composition may really crystallise or unmix. VASP then calculated the cells in r²SCAN+rVV10 at one k-point, without spin. A cell counts as relaxed if no force is over 0.15 eV/Å. A learned potential proposes how the ions follow a strain or a field, and directions in which it slides are pinned. That can leave one cell's modulus a fifth too high. The moduli are Voigt's averages, an upper bound. Neighbours are counted within 0.4 Å of the sum of their covalent radii but not across four-membered rings, and their means are over the atoms. The mean bond length averages each kind of bond's median. The formation energy is from the elements' crystals and molecules, whose runs had their own cutoff and k-meshes, with no correction. The electrons' responses are plain r²SCAN's. The spectrum is of independent electrons on a finer mesh, with the empty bands raised by HSE06's shift. Tauc's line is fitted where α is 100,000 to 400,000 per cm. The index is at 1550 nm, from that spectrum alone. The index leaves out the defects' absorption, below the Tauc gap or under 0.25 eV in r²SCAN. A nearly gapless cell's index can be a fifth from the others'.", "check_against_measurements": {"summary": "Against measurements on chalcogenide films and glasses, this method's mean error, and its root-mean-square error in a change, were: density 3% low and 4% (32 cases, and 1 with no value); Young's modulus 14% low and 20% (32 cases); index 7% high and 11% (18 cases); dielectric constant κ 4% high and 24% (8 cases, and 2 with no value); Tauc gap 22% low and 29% (27 cases). Over amorphous materials of all sorts, they were 1% high and 2% for 50 bond lengths, and 1% high and 13% for 53 coordination numbers. Between like materials the Tauc gap did no better than predicting no change. There were too few cases to judge dielectric constant κ. No formation energy or thermal conductivity was compared.", "properties": {"density": {"bar": "met", "least_change_taken_as_resolved": "10%"}, "Young's modulus": {"bar": "missed, with an error in a change of 20%, against a bar of 13% and 44% for predicting no change", "least_change_taken_as_resolved": "22%"}, "refractive index": {"bar": "missed, with an error in a change of 11%, against a bar of 3.5% and 22% for predicting no change", "least_change_taken_as_resolved": "13%"}, "mean bond length": {"bar": "missed, with an error in a change of 2.7% among films, against a bar of 2% and 22% for predicting no change", "least_change_taken_as_resolved": "4%"}, "mean coordination number": {"bar": "missed, with an error in a change of 13% (15% among films), against a bar of 10% and 69% for predicting no change", "least_change_taken_as_resolved": "17%"}}, "failed": {"Tauc gap, between like materials": "an error in a change of 29%, against a bar of 9% and 24% for predicting no change"}}, "atoms_in_the_cell": {"As": 24, "Ge": 37, "Sb": 8, "Te": 31}, "density_g_per_cm3": 5.438, "youngs_modulus_gpa": 30.595, "mean_coordination": 3.08, "mean_bond_length_angstrom": 2.629, "formation_energy_ev_per_atom": 0.081, "static_dielectric_constant": 32.648, "refractive_index": 4.99, "tauc_gap_ev": 0.381, "bulk_modulus_gpa": 21.635, "shear_modulus_gpa": 12.1, "electronic_dielectric_constant": 19.329, "hse06_gap_between_levels_at_gamma_ev": 0.591, "failures": [], "structure_from_the_learned_potential": {"cubic_cell_side_angstrom": 14.189, "positions_angstrom": {"As": [[8.653, 11.344, 4.755], [3.262, 2.61, 8.028], [12.662, 5.761, 8.11], [10.117, 6.43, 5.534], [8.529, 8.55, 12.468], [7.553, 12.189, 11.575], [4.927, 6.897, 11.472], [6.79, 10.971, 0.978], [4.602, 9.296, 11.946], [7.119, 0.896, 13.075], [9.116, 11.866, 8.015], [9.306, 10.603, 0.949], [5.858, 12.799, 4.984], [10.206, 10.308, 6.333], [8.832, 8.195, 6.663], [4.334, 0.429, 5.439], [7.863, 8.301, 10.108], [2.306, 0.427, 8.965], [1.927, 8.382, 8.279], [11.961, 6.367, 12.177], [9.578, 0.976, 13.195], [10.466, 5.334, 9.152], [5.817, 6.474, 0.975], [6.503, 0.368, 8.821]], "Ge": [[3.221, 9.923, 9.785], [10.09, 11.968, 2.897], [6.865, 6.828, 12.977], [11.859, 7.94, 3.383], [10.833, 0.685, 6.916], [3.925, 11.572, 4.118], [10.485, 0.343, 10.931], [14.096, 10.862, 11.966], [9.883, 7.719, 8.818], [8.29, 6.035, 3.99], [1.058, 8.685, 12.486], [7.139, 3.626, 6.218], [7.634, 10.724, 9.609], [10.874, 12.391, 9.69], [5.45, 1.857, 7.113], [6.75, 2.98, 0.306], [4.415, 3.581, 13.663], [1.894, 0.122, 12.279], [6.137, 8.736, 1.884], [6.261, 13.683, 2.475], [2.359, 13.786, 6.638], [12.437, 13.741, 13.981], [3.133, 1.335, 3.285], [13.648, 7.265, 13.695], [5.729, 7.214, 7.047], [0.019, 3.381, 13.894], [4.469, 13.554, 9.68], [3.895, 4.758, 9.398], [12.708, 3.775, 11.783], [11.01, 3.106, 13.615], [9.658, 4.411, 6.955], [13.139, 7.019, 10.132], [0.129, 5.479, 1.033], [13.103, 10.766, 5.787], [1.32, 7.353, 10.415], [1.277, 8.843, 2.669], [6.811, 10.258, 12.821]], "Sb": [[8.617, 13.953, 5.536], [13.599, 3.293, 8.387], [9.888, 12.296, 13.178], [6.996, 2.248, 10.712], [11.415, 10.441, 11.468], [1.421, 3.381, 6.222], [10.145, 5.355, 0.6], [3.528, 6.165, 13.758]], "Te": [[3.071, 6.413, 7.012], [9.24, 0.262, 2.768], [9.838, 1.97, 9.034], [12.966, 9.182, 1.116], [2.303, 2.027, 0.217], [2.092, 6.204, 2.53], [11.86, 2.97, 5.958], [4.254, 13.002, 12.222], [0.674, 12.461, 13.983], [4.439, 9.003, 3.89], [12.636, 12.084, 3.429], [12.678, 13.302, 7.964], [12.352, 5.351, 2.74], [8.555, 8.285, 2.782], [6.774, 5.095, 8.482], [3.005, 9.517, 14.066], [12.987, 0.562, 11.554], [5.812, 5.674, 4.793], [4.264, 2.644, 11.218], [1.968, 11.292, 5.953], [8.827, 3.912, 2.622], [1.088, 11.628, 9.733], [14.031, 8.24, 4.968], [3.297, 13.044, 2.056], [8.21, 4.694, 12.502], [0.459, 0.809, 5.376], [5.126, 11.18, 8.398], [1.478, 4.786, 10.789], [12.182, 9.093, 8.766], [12.624, 1.9, 1.28], [5.705, 2.134, 2.853]]}}, "structure_relaxed_by_dft": {"cubic_cell_side_angstrom": 14.219, "positions_angstrom": {"As": [[8.668, 11.311, 4.788], [3.309, 2.539, 8.051], [12.675, 5.769, 8.092], [10.068, 6.452, 5.648], [8.562, 8.576, 12.587], [7.562, 12.178, 11.619], [4.988, 6.967, 11.477], [6.809, 11.036, 1.033], [4.599, 9.384, 12.001], [7.149, 0.836, 13.201], [9.135, 11.838, 8.086], [9.317, 10.576, 0.953], [5.853, 12.76, 4.874], [10.194, 10.286, 6.403], [8.786, 8.211, 6.777], [4.421, 0.396, 5.43], [7.91, 8.275, 10.221], [2.326, 0.378, 8.946], [1.714, 8.31, 8.138], [11.962, 6.427, 12.156], [9.621, 1.027, 13.309], [10.491, 5.338, 9.196], [5.845, 6.422, 0.965], [6.538, 0.323, 8.876]], "Ge": [[3.121, 9.77, 9.703], [10.124, 11.946, 2.932], [6.902, 6.813, 13.001], [11.997, 8.206, 3.342], [10.867, 0.669, 6.939], [3.876, 11.618, 3.941], [10.453, 0.359, 10.99], [14.103, 10.914, 11.958], [9.929, 7.741, 8.91], [8.274, 6.072, 4.068], [1.028, 8.726, 12.497], [7.071, 3.673, 6.147], [7.637, 10.692, 9.674], [10.92, 12.417, 9.719], [5.534, 1.815, 7.135], [6.853, 3.017, 0.308], [4.451, 3.508, 13.723], [1.864, 0.135, 12.356], [6.168, 8.72, 1.835], [6.309, 13.767, 2.407], [2.401, 13.812, 6.599], [12.393, 13.822, 14.039], [3.229, 1.51, 3.388], [13.628, 7.343, 13.717], [5.669, 7.261, 7.165], [14.158, 3.472, 13.841], [4.477, 13.508, 9.666], [3.924, 4.705, 9.432], [12.607, 3.898, 11.764], [10.99, 3.219, 13.696], [9.568, 4.4, 7.031], [13.154, 7.042, 10.119], [0.101, 5.539, 1.026], [13.356, 10.784, 5.78], [1.302, 7.368, 10.391], [1.727, 8.542, 2.648], [6.779, 10.26, 12.921]], "Sb": [[8.648, 13.924, 5.646], [13.572, 3.258, 8.31], [9.886, 12.272, 13.181], [7.012, 2.163, 10.844], [11.455, 10.464, 11.512], [1.463, 3.364, 6.241], [10.136, 5.53, 0.599], [3.579, 6.111, 13.723]], "Te": [[3.031, 6.385, 6.977], [9.241, 0.228, 2.841], [9.744, 1.94, 9.001], [12.686, 9.277, 0.957], [2.252, 2.111, 0.241], [2.234, 5.876, 2.511], [11.875, 2.896, 5.899], [4.185, 12.966, 12.208], [0.613, 12.456, 14.024], [4.372, 8.954, 3.826], [12.68, 12.129, 3.458], [12.739, 13.405, 8.02], [12.352, 5.567, 2.747], [8.57, 8.347, 2.886], [6.844, 5.117, 8.446], [3.007, 9.443, 14.139], [12.983, 0.627, 11.612], [5.749, 5.893, 4.778], [4.276, 2.591, 11.266], [2.067, 11.288, 5.987], [8.92, 3.998, 2.655], [0.997, 11.551, 9.666], [0.075, 8.311, 4.915], [3.223, 13.314, 2.047], [8.318, 4.738, 12.434], [0.454, 0.811, 5.379], [5.166, 11.173, 8.409], [1.516, 4.797, 10.793], [12.233, 9.091, 8.725], [12.664, 1.992, 1.301], [5.814, 2.196, 2.886]]}}, "run_times": ["melt and quench on a learned NEP in LAMMPS, and an anneal on PET-MAD-S 1.6, 6 runs (100 atoms): 1,301 to 1,464 s each on 4 vCPUs (AMD EPYC).", "r²SCAN+rVV10 relaxation in VASP, 6 runs (100 atoms): 488 to 1,061 s each on 16 vCPUs (AMD EPYC, Intel Xeon).", "r²SCAN response to a field in VASP, 2 runs (100 atoms): 2,484 to 2,853 s each on 16 vCPUs (AMD EPYC, Intel Xeon).", "r²SCAN+rVV10 force constants in VASP, 2 runs (100 atoms): 497 to 1,108 s each on 16 vCPUs (AMD EPYC).", "r²SCAN+rVV10 elastic constants in VASP, 6 runs (100 atoms): 685 to 943 s each on 16 vCPUs (AMD EPYC, Intel Xeon).", "HSE06 levels in VASP, 4 runs (100 atoms): 167 to 310 s each on 16 vCPUs (AMD EPYC).", "r²SCAN optical spectrum in VASP, 4 runs (100 atoms): 441 to 813 s each on 16 vCPUs (AMD EPYC, Intel Xeon).", "r²SCAN response to a field in VASP, with no result, 2 runs: 86 to 7,059 s each on 16 vCPUs (AMD EPYC)."]}